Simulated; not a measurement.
{"formula": "HfZrIr", "space_group": "Pnma", "property": "optical response and colour of a metal", "method": {"name": "r²SCAN", "program": "dft", "known_error": "In our tests on 21 metals, its reflectance near 633 nm missed the measured one by 4 percentage points in the median, but by 19 to 28 in copper, TiN and AuAl₂, and in an earlier test by 38 in VN."}, "notes": ["The spectrum is that of independent particles, without local fields or spin–orbit coupling. The free electrons' damping isn't calculated, but taken as 0.1 eV. The transitions between bands are smeared by 0.1 eV, and their lifetimes, which would smooth peaks and dips, are left out.", "A reflectance is a flat surface's at normal incidence, and the colour is that of its mirror reflection in daylight. They and ε are means over polarisations. The film is free-standing and has that mean ε, and the sunlight is AM1.5G. The sphere is far smaller than the wavelength, and a value for a range is a mean over photon energy. The dip is the lowest clear local minimum from 390 to 750 nm, and its place is only rough.", "The lowest plasmon is taken as the first energy at which ε₁ rises through zero with an ε₂ under 2, or under 5 if that zero is sharp. The strongest peak of energy loss can lie far higher. Over 8 eV ε₁ often grazes zero, so the plasmon can be many eV wide, and another zero could have counted. Its energy hasn't been tested against measurement."], "structure": {"cell": {"a": 6.63, "b": 4.492, "c": 8.139}, "sites": [["Hf", "4c", 0.1489, 0.25, 0.0825], ["Zr", "4c", 0.0079, 0.25, 0.6751], ["Ir", "4c", 0.246, 0.25, 0.4131]], "relaxed_in": "r²SCAN", "starting_structure": "a calculated one from the Open Quantum Materials Database"}, "values": {"unscreened_plasma_energy_of_free_electrons_eV": 3.12, "least_unscreened_plasma_energy_over_polarisations_eV": 2.82, "polarisation_of_plasmon_and_onset": "along b", "lowest_plasmon_eV": 15.32, "interband_onset_eV": null, "reflectance_percent": {"450 nm": 43, "550 nm": 48, "633 nm": 50, "650 nm": 50}, "permittivity_at_633_nm": {"ε1": 5.6, "ε2": 20}, "dip_in_reflectance": {"wavelength_nm": 430, "reflectance_percent": 42}, "interband_ε2": {"0.5 eV": 42, "0.75 eV": 30, "1 eV": 26, "1.25 eV": 26, "1.5 eV": 24, "2 eV": 19, "3 eV": 14, "5 eV": 12}, "colour_CIELAB": {"L*": 75, "a*": -1, "b*": 6, "C*": 6}, "sunlight_absorbed_by_an_opaque_piece_percent": 49, "daylight_through_a_10_nm_film_percent": 25, "width_of_hyperbolic_range_eV": 0.0, "absorption_of_a_small_sphere_in_water_um2_per_um3": {"400 to 700 nm": 13, "700 to 1350 nm": 5.0}, "mean_interband_ε2_from_800_to_2500_nm": 28}, "ground_state": {"method": "r²SCAN", "program": "dft", "energy_above_hull_meV_per_atom": 0, "magnetic_order": "none"}, "notes_on_the_results": {"notes": ["The free electrons' plasma energy is 3.12 eV (3.2 along a, 3.3 along b and 2.8 along c). The plasmon is given for light polarised along b, where the crystal conducts best. That polarisation's ε₁ first rises through zero at 0.86 eV, but with an ε₂ of 25 that is too damped to count as a plasmon. The lowest zero that is sharp, or has little loss, is the plasmon at 15.32 eV.", "Up to 8 eV, the mean ε₂ of the transitions between bands has a local peak of 17 at 4.0 eV. For light polarised along b, the ε₂ of the transitions between bands is already over 1 at 0.3 eV, the lowest energy that is looked at, so no onset is given. A clear window, in which it stays under 1 just above the plasmon, is looked for only where the plasmon lies under 5 eV.", "At 633 nm, depending on the polarisation, it reflects 52% along a, 48% along b and 49% along c, a contrast of 3 points by the unrounded values.", "The absorption of a small sphere of it in water has no strong, clear peak between 0.5 and 5 eV, but rises to 42 μm² per μm³ by 5 eV. The sphere's plasmon needs ε₁ near −3.5 and a small ε₂.", "From 0.50 eV to 0.86 eV, ε₁ is negative for one polarisation and positive for another. But to count as hyperbolic it has to be larger in size than ε₂ in both, and no such range is 0.05 eV wide. Within that stretch it comes nearest at 0.78 eV, where ε is 1.4 + 32i along a, −4.5 + 28i along b and 4.8 + 32i along c."]}, "run_times": {"this_property": ["r²SCAN single point with independent-particle optics (12 atoms, 240 k-points, 120-point k-mesh for the optics, 242 bands, k·p interpolation between the k-points): 4.2 min on 4 vCPUs (Intel Xeon)."]}}